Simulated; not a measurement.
{"formula": "Sr3AuZn", "space_group": "Pmmn", "property": "plasma frequency and Fermi velocity", "method": {"name": "r²SCAN", "program": "The DFT code and BoltzTraP2 26.3.1", "known_error": "In our tests on 28 metals, its plasma frequencies missed the measured ones by 13% in the median and were mostly too high, most of all in the magnets Fe and FeSn, at 1.7 and 2.6 times the measured."}, "notes": ["BoltzTraP2 interpolated the bands from 1770 irreducible k-points. The sums over the Fermi surface are at 300 K, without spin–orbit coupling. The plasma frequency is Drude's, unscreened. All electrons are taken to have one mean free path λ, which isn't calculated. Correlations that make electrons heavier are left out."], "structure": {"origin_choice": 2, "cell": {"a": 4.385, "b": 11.245, "c": 7.35}, "sites": [["Sr", "2a", 0.25, 0.25, 0.2168], ["Sr", "4e", 0.25, 0.0628, 0.7413], ["Au", "2b", 0.25, 0.75, 0.1019], ["Zn", "2b", 0.25, 0.75, 0.4567]], "relaxed_in": "r²SCAN", "starting_structure": "a calculated one from the Alexandria database"}, "values": {"plasma_frequency_eV": 3.0, "rms_fermi_velocity_1e5_m_per_s": 4.09, "resistivity_times_mean_free_path_1e-16_ohm_m2": 24.5, "lowest_plasma_frequency_eV": 2.72, "highest_plasma_frequency_eV": 3.23, "resistivity_times_mean_free_path_along_best_axis_1e-16_ohm_m2": 22.4, "resistivity_times_mean_free_path_along_worst_axis_1e-16_ohm_m2": 26.9}, "ground_state": {"method": "r²SCAN", "program": "dft", "energy_above_hull_meV_per_atom": 57, "magnetic_order": "none"}, "notes_on_the_results": {"notes": ["The plasma frequency is 3.23 eV along c, 3.03 along a and 2.72 along b, with a root mean square of 3.00. On their own k-mesh, these sums have 0.75 states per eV and atom at the Fermi level.", "The resistivity times λ is 22.4 × 10⁻¹⁶ Ω m² along c, 24.5 along a and 26.9 along b, with a harmonic mean of 24.5."]}, "run_times": {"this_property": ["r²SCAN single point with band energies, 10 runs (10 atoms, 120 k-points): from 10 s (bands at 48 k-points) to 40 s (bands at 885 k-points) on 16 vCPUs, summing to 3.6 min.", "BoltzTraP2, band interpolation and Boltzmann transport, 5 runs (10 atoms, 8 bands): from 2 s (48 irreducible k-points) to 18 s (1,770 irreducible k-points) on 4 vCPUs (AMD EPYC), summing to 31 s.", "Together these used 60 vCPU-minutes."]}}